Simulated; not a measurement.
{"formula": "YZr5Si5O20(PO4)", "space_group": "C222", "property": "Bader charges", "method": {"name": "r²SCAN, with Bader's analysis of the density", "program": "our DFT code", "known_error": "In our tests on over 100 crystals, our DFT code's and VASP's mean charges of an element differed by 0.01 e in the median, and by about 0.3 e at most, in perchlorates, where our DFT code's match a calculation with all the electrons."}, "notes": ["A Bader charge is not an oxidation state: in a salt it's usually smaller, and in an alloy it also counts how the atoms share the space.", "Our own script averages the atoms' charges, and gives any maximum of the density on a bond between two like atoms of a non-metal or metalloid to those atoms.", "The remaining notes are on the crystal's structure and ground state.", "The gap in r²SCAN is typically 20 to 30% too narrow, by our tests."], "structure": {"cell": {"a": 5.97, "b": 9.443, "c": 28.424}, "sites": [["Y", "4k", 0.25, 0.25, 0.5861], ["Zr", "2a", 0, 0, 0], ["Zr", "2c", 0.5, 0, 0.5], ["Zr", "4i", 0, 0, 0.3281], ["Zr", "4j", 0, 0.5, 0.1643], ["Zr", "4k", 0.25, 0.25, 0.2461], ["Zr", "4k", 0.25, 0.25, 0.9179], ["Si", "2b", 0, 0.5, 0], ["Si", "2d", 0, 0, 0.5], ["Si", "4i", 0, 0, 0.164], ["Si", "4j", 0, 0.5, 0.3279], ["Si", "4k", 0.25, 0.25, 0.0821], ["Si", "4k", 0.25, 0.25, 0.7533], ["P", "4k", 0.25, 0.25, 0.4145], ["O", "8l", 0.0703, 0.1577, 0.7231], ["O", "8l", 0.0707, 0.1583, 0.0518], ["O", "8l", 0.0707, 0.3417, 0.1124], ["O", "8l", 0.0715, 0.3415, 0.7838], ["O", "8l", 0.0909, 0.3405, 0.4448], ["O", "8l", 0.0921, 0.1597, 0.3841], ["O", "8l", 0.1783, 0.4061, 0.2976], ["O", "8l", 0.1792, 0.0916, 0.1943], ["O", "8l", 0.1795, 0.0917, 0.8662], ["O", "8l", 0.1793, 0.4083, 0.9697], ["O", "8l", 0.186, 0.0892, 0.5298], ["O", "8l", 0.1864, 0.4131, 0.6425]], "relaxed_in": "r²SCAN", "starting_structure": "a calculated one from the Materials Project"}, "values": {"mean_charges_e": {"Y": 2.31, "Zr": 2.77, "Si": 3.32, "P": 3.89, "O": -1.53}, "mean_basin_volumes_Å3": {"Y": 11.2, "Zr": 9.7, "Si": 2.8, "P": 2.7, "O": 13.5}}, "ground_state": {"method": "r²SCAN", "program": "our DFT code", "energy_above_hull_meV_per_atom": 18, "magnetic_order": "none"}, "run_times": {"this_property": ["Our DFT code, r²SCAN single point with Bader charges (72 atoms, 48 k-points): 76 s on 16 vCPUs (AMD EPYC)."]}}